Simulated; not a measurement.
{"formula": "Y3MgAlS7", "space_group": "P6_3", "property": "Pockels effect", "method": {"name": "r²SCAN perturbation theory for χ⁽²⁾, the Raman tensors, the Born charges and the vibrations at Γ, in a clamped cell at 0 K and at low optical frequency", "program": "The DFT code, with our own scripts for combining those by Veithen, Gonze and Ghosez's formula", "known_error": "In our tests on ten bulk crystals with gaps over 1.5 eV in r²SCAN, a main entry was typically 16% from the measured one and 0.6 to 1.3 times it, but three or four times off against films of AlN and GaN, and other entries were rougher."}, "notes": ["r is in Voigt's notation, with x along a and z along c. Symmetry gives the entries that aren't listed, and all change sign in the inverted crystal.", "Each largest value is over all polarisations of the light and directions of the field. The field's sense, which isn't given, is the one that makes r positive, and its parts' signs follow that.", "A field E changes the refractive index n by −n³rE/2.", "The remaining notes are on the crystal's structure and ground state.", "The gap in r²SCAN is typically 20 to 30% too narrow, by our tests."], "structure": {"cell": {"a": 9.7, "c": 6.163}, "sites": [["Y", "6c", 0.1521, 0.3811, 0], ["Mg", "2a", 0, 0, 0.3305], ["Al", "2b", "1/3", "2/3", 0.4237], ["S", "2b", "1/3", "2/3", 0.7867], ["S", "6c", 0.0937, 0.5734, 0.2677], ["S", "6c", 0.1054, 0.2428, 0.5907]], "relaxed_in": "r²SCAN", "starting_structure": "a guess, made by putting other elements into another crystal's structure, and relaxing or resizing it with learned potentials"}, "values": {"largest_r_pm_per_V": 1.8, "largest_n3r_pm_per_V": 26.7, "largest_n3r_over_the_permittivity_along_the_field_pm_per_V": 1.83, "of_the_largest_r": {"light_polarised": "along c", "field": "along c", "electrons_part_pm_per_V": 1.12, "ions_part_pm_per_V": 0.68, "clamped_permittivity_along_the_field": 14.6, "vibrations_that_give_most": [{"frequency_cm-1": 175, "part_pm_per_V": 0.63, "kinetic_energy": "66% on S and 26% on Y"}, {"frequency_cm-1": 119, "part_pm_per_V": -0.39, "kinetic_energy": "64% on S, 20% on Mg and 14% on Y"}, {"frequency_cm-1": 186, "part_pm_per_V": 0.32, "kinetic_energy": "58% on S and 32% on Y"}]}, "r_pm_per_V": {"r33": 1.8, "r13": -1.23, "r51": -0.56, "r41": 0.0}, "electrons_parts_pm_per_V": {"r33": 1.12, "r13": -0.05, "r51": -0.05, "r41": 0.0}, "ions_parts_pm_per_V": {"r33": 0.68, "r13": -1.19, "r51": -0.51, "r41": 0.0}, "refractive_indices_for_light_polarised": {"across c": 2.463, "along c": 2.46}}, "ground_state": {"method": "r²SCAN", "program": "dft", "energy_above_hull_meV_per_atom": 18, "magnetic_order": "none"}, "notes_on_the_results": {"notes": ["The electrons' response keeps r²SCAN's own gap, which is about 3.0 eV on its k-mesh, though a mesh can miss the band edges. The cell is clamped, as above its acoustic resonances, so the part that a piezoelectric strain adds is left out.", "The product n³r is largest for about the same light and field as r.", "The ratio of n³r to the clamped permittivity along the field is largest for about the same light and field as r."]}, "run_times": {"this_property": ["r²SCAN DFPT Raman tensors and χ⁽²⁾ with their ground state (24 atoms, 12 k-points, 36-point k-mesh for the density and further k-points of its own for the field's response): 1.7 min on 16 vCPUs (Intel Xeon).", "r²SCAN DFPT Γ-point phonons, permittivity and Born charges with their ground state (24 atoms, 36 k-points, further k-points of its own for the field's response): 2.3 min on 16 vCPUs (Intel Xeon).", "Together these used 64 vCPU-minutes."]}}